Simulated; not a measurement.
{"formula": "Co2NiGaN", "space_group": "P4/mmm", "property": "relaxed structure and formation energy", "method": {"name": "r²SCAN", "program": "dft", "known_error": "On magnetic metals in our tests, it missed measured formation enthalpies by 0.08 eV per atom and volumes by 2% on average. Its competing phases and elements may have used any of our builds. Put on one zero, their energies agreed within 0.13 meV per atom in nine of ten, but about one magnetic run in fifty ended in another state."}, "notes": ["A learned potential took the relaxation's first steps, and DFT finished it. No distortion of lower symmetry was looked for, except any that an order of spins or orbitals brings, so the crystal may be unstable against one.", "The hull is built from a list of measured and predicted phases of these elements, in the same method. Most of those were relaxed by a learned potential and then loosely by DFT, which in a few left the potential's cell as it was.", "In our tests the cohesive energies of 22 transition metals missed by 0.4 eV per atom on average, and a compound carries its elements' errors in proportion.", "The states at the Fermi level are averaged over about 0.1 eV.", "Our list of phases has no other structure of this formula, so none was compared.", "r²SCAN can give a metal moments that are too large, or that the real one lacks, and can choose the wrong order."], "structure": {"cell": {"a": 3.71, "c": 3.773}, "sites": [["Co", "2e", 0, 0.5, 0.5], ["Ni", "1a", 0, 0, 0], ["Ga", "1c", 0.5, 0.5, 0], ["N", "1b", 0, 0, 0.5]], "relaxed_in": "r²SCAN", "before_relaxation": {"source": "a calculated one from the Alexandria database", "space_group": "P4/mmm", "cell": {"a": 3.736, "c": 3.804}, "sites": [["Co", "2e", 0, 0.5, 0.5], ["Ni", "1a", 0, 0, 0], ["Ga", "1c", 0.5, 0.5, 0], ["N", "1b", 0, 0, 0.5]]}}, "values": {"formation_energy_eV_per_atom": -0.086, "energy_above_hull_meV_per_atom": 189, "cohesive_energy_eV_per_atom": 4.43, "band_gap_eV": 0.0, "states_at_fermi_level_per_eV_per_atom": 0.42, "unenhanced_sommerfeld_coefficient_mJ_per_K2_per_mol_of_atoms": 0.98, "density_g_per_cm3": 8.32, "volume_Å3_per_atom": 10.39, "magnetic_order": "ferromagnetic", "kind_of_order_is_decided_in_this_method": true, "net_moment_μB_per_formula_unit": 2.13, "dimensions_of_bonding": 3, "is_polar": false, "nearest_neighbours_Å": {"Co–N": 1.86, "Ni–N": 1.89, "Ni–Ga": 2.62}, "neighbours": {"Co": "2 N at 1.86 Å (180° apart), 4 Co at 2.62 Å, 4 Ni at 2.65 Å and 4 Ga at 2.65 Å", "Ni": "2 N at 1.89 Å (180° apart), 4 Ga at 2.62 Å and 8 Co at 2.65 Å", "Ga": "4 Ni at 2.62 Å and 8 Co at 2.65 Å [cuboctahedron]", "N": "4 Co at 1.86 Å and 2 Ni at 1.89 Å [NCo₄Ni₂ octahedron]"}, "shortest_distances_of_other_pairs_Å": {"Ni–Ni": 3.71, "Ga–Ga": 3.71}, "lowest_mixture_of_other_formulas": [{"formula": "Co3Ni", "space_group": "P6_3/mmc", "share_of_atoms": 0.4, "formation_energy_eV_per_atom": -0.021, "structure_is_from": "the Materials Project"}, {"formula": "GaN", "space_group": "P6_3mc", "share_of_atoms": 0.4, "formation_energy_eV_per_atom": -0.653, "structure_is_from": "the Materials Project"}, {"formula": "CoNi", "space_group": "Pmma", "share_of_atoms": 0.2, "formation_energy_eV_per_atom": -0.024, "structure_is_from": "our own calculations"}], "energy_above_that_mixture_meV_per_atom": 189}, "notes_on_the_results": {"notes": ["The formation energy is relative to ferromagnetic fcc Co (lower in r²SCAN than its usual form), ferromagnetic fcc Ni, α-Ga and N₂ molecules."]}, "run_times": {"relaxation_and_ground_state": ["The learned potential PET-OMat, first guess at the structure, which DFT may not use (5 atoms): 8 s on 4 vCPUs (Intel Xeon).", "r²SCAN single point, 15 runs: from 6 s (5 atoms, 588 k-points, light settings) to 54 s (20 atoms, 160 k-points, spin-polarised, light settings) on 4 vCPUs (Intel Xeon), summing to 4.7 min.", "r²SCAN single point, 4 runs (spin-polarised): from 13 s (10 atoms, 968 k-points) to 39 s (20 atoms, 484 k-points) on 16 vCPUs (Intel Xeon), summing to 85 s.", "r²SCAN relaxation (5 atoms, 686 k-points, spin-polarised, 5 steps): 20 s on 4 vCPUs (Intel Xeon).", "r²SCAN relaxation, 2 runs (spin-polarised, 5 steps): 11 s (10 atoms, 384 k-points) and 29 s (20 atoms, 196 k-points) on 16 vCPUs (Intel Xeon).", "r²SCAN single point with band energies (5 atoms, 1,936 k-points, bands at 356 k-points, spin-polarised): 16 s on 16 vCPUs (Intel Xeon).", "Together these used 58 vCPU-minutes."]}}